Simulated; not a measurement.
{"material": "Hf0.5Zr0.5O2, as a (001) film at +2% biaxial strain", "wanted": "its permittivity, stiffness and piezoelectric constants", "series": ["Hf0.5Zr0.5O2, in a cell of 32 formula units, as a (001) film: the strain changes", "Fluorite oxides, in a cell of 32 formula units, as a (001) film at +2% strain: the host changes", "Hf0.5Zr0.5O2, in a cell of 32 formula units, as a film at +2% strain: the film's plane changes"], "method": "Plane-wave PAW DFT in our DFT code, at 0 K, in a neutral periodic cell of 32 formula units, Hf16Zr16O64, with a smooth cutoff centred at 570 eV (510 in HSE06). Structures were searched with the learned potential PET-MAD, and relaxed on the forces of r²SCAN+rVV10. The cations are in one fixed quasi-random arrangement. The film is a bulk cell with no surfaces, whose plane is held at this strain from the same composition's stress-free polar phase (positive is tensile). It can stretch and shear out of that plane. The other phases are clamped to that plane, each in the lowest of the orientations that fit it best. One that wasn't found may last in an orientation that fits less well. Values in r²SCAN, PBEsol and LDA are each relaxed again in that functional, on its own lattice. Gaps are between the last filled and the first empty level on four k-points that include Γ, after a search for lower electronic states, and HSE06's are on the r²SCAN+rVV10 structures. Optical permittivities and Born charges are by perturbation theory, on k-points that our DFT code refines. The ions' harmonic response, the stiffness and the Berry phases are by finite differences on the k-point (¼, ¼, ¼).", "definitions": "Permittivities are relative and at fixed strain, stiffnesses are at fixed field, and piezoelectric constants are the proper ones. All are those of one domain, with no part from moving walls, hopping defects or a change of phase. Axes 1, 2 and 3 are x, y and z, which lie along or near each cell's a, b and c. In the polar phase a is the long axis, and c points along the polarisation as counted from the fluorite structure. The tetragonal phase has a cell like the fluorite's, and its fourfold axis is that of its largest shift, which is usually a. d33f is along the normal of the film, with the plane across it clamped. A mean is a third of the trace. Stiffnesses are the slopes of the stress in the strained state, and C13 is that of σ3. The effective polar frequency is that at which one vibration with all the Born charges' strength would give the ions' part of the permittivity. The shifts are means along axis 3, for a field or a strain along it, and linearity is tested only there. Coordinations are Hoppe's effective ones.", "known_errors": ["Mean errors of r²SCAN+rVV10 against measurements at room temperature, with marks that were set beforehand: monoclinic and polar fluorites' static permittivity, 17% on 4 values (mark 25%); bulk yttria-stabilised zirconia's static permittivity, 21% on 4 values (mark 20%) and 44% on 1 change with doping, which misses; doped tetragonal and cubic films' static permittivity, 41% on 6 values (mark 25%), which misses; yttria-stabilised zirconia's optical permittivity, 9% on 1 value (mark 10%).", "For HfO2 and its alloys alone, the sizes were off by these amounts: static permittivity −31 to +145% (8 values).", "For ZrO2 and its alloys alone, the sizes were off by these amounts: static permittivity −11 to +27% (6 values); optical permittivity +9% (1 value).", "Laboratories differ by up to about half on these permittivities. Stiffnesses, piezoelectric constants, strained films and uncompensated vacancies weren't checked against measurements.", "Against denser k-meshes, in one or two doped cells, the semilocal permittivities, stiffnesses and e33 moved by 0.2% at most, and the shears' e by under 2%, but the one k-point splits tetragonal HfO2's two equal principal values by up to 6%.", "In 16 polar cells VASP, along our DFT code's patterns of shifts, differed on average by 2.9% in the ions' part of ε33, 3.7% in e33 and 0.6% in C33.", "In 3 doped hafnias, the standard deviation between two or three quasi-random arrangements was 0 to 2% in the monoclinic phase's mean static permittivity, 1 to 5% in the polar one's, 18 to 39% in the tetragonal one's and 7 to 43% in e33.", "In 5 doped zirconias, the standard deviation between two or three quasi-random arrangements was 0 to 1% in the monoclinic phase's mean static permittivity, 1 to 10% in the polar one's, 2 to 7% in the tetragonal one's and 3 to 32% in e33."], "phases": {"polar orthorhombic (Pca2₁)": {"mean_static_permittivity": {"r²SCAN+rVV10": 25.3, "r²SCAN": 26.4, "PBEsol": 26.8, "LDA": 24.9}, "static_permittivity_normal_to_the_film": {"r²SCAN+rVV10": 25.7, "r²SCAN": 26.9, "PBEsol": 26.7, "LDA": 24.6}, "static_permittivity_11_22_33": {"r²SCAN+rVV10": [21.3, 28.8, 25.7], "r²SCAN": [21.5, 30.6, 26.9], "PBEsol": [22.7, 31.1, 26.7], "LDA": [21.6, 28.4, 24.6]}, "mean_optical_permittivity": {"r²SCAN+rVV10": 4.89, "r²SCAN": 4.86, "PBEsol": 5.33, "LDA": 5.34}, "e33_C_per_m2": {"r²SCAN+rVV10": -2.15, "r²SCAN": -2.11, "PBEsol": -2.08, "LDA": -2.17}, "e31_C_per_m2": {"r²SCAN+rVV10": -2.91, "r²SCAN": -3.43, "PBEsol": -2.82, "LDA": -2.21}, "e32_C_per_m2": {"r²SCAN+rVV10": -1.97, "r²SCAN": -2.07, "PBEsol": -1.91, "LDA": -1.75}, "e15_C_per_m2": {"r²SCAN+rVV10": -0.55, "r²SCAN": -0.66, "PBEsol": -0.56, "LDA": -0.43}, "e24_C_per_m2": {"r²SCAN+rVV10": 0.51, "r²SCAN": 0.47, "PBEsol": 0.56, "LDA": 0.59}, "d33f_pm_per_V": {"r²SCAN+rVV10": -6.04, "r²SCAN": -5.87, "PBEsol": -6.06, "LDA": -6.19}, "C11_C22_C33_GPa": {"r²SCAN+rVV10": [271, 377, 357], "r²SCAN": [223, 371, 359], "PBEsol": [265, 362, 343], "LDA": [325, 384, 352]}, "C23_C13_C12_GPa": {"r²SCAN+rVV10": [110, 73, 83], "r²SCAN": [108, 58, 64], "PBEsol": [109, 76, 84], "LDA": [117, 98, 111]}, "C44_C55_C66_GPa": {"r²SCAN+rVV10": [88, 76, 110], "r²SCAN": [86, 65, 102], "PBEsol": [82, 71, 105], "LDA": [88, 84, 118]}, "gap_eV": {"r²SCAN+rVV10": 4.56, "r²SCAN": 4.59, "PBEsol": 4.03, "LDA": 4.03, "HSE06": 5.7}, "lattice_constants_A": {"r²SCAN+rVV10": [5.355, 5.141, 5.006], "r²SCAN": [5.372, 5.152, 5.024], "PBEsol": [5.347, 5.135, 4.996], "LDA": [5.302, 5.097, 4.949]}, "what_explains_them_in_r²SCAN+rVV10": {"volume_per_cation_site_A3": 34.45, "density_g_per_cm3": 8.042, "by_element": {"Hf": {"coordination": 6.7, "bond_A": 2.145, "bader_charge_e": 2.74, "mean_born_charge_e": 5.24, "shift_against_O_pm_per_MV_per_cm": 0.84, "shift_against_O_pm_per_percent_of_strain": -1.4}, "Zr": {"coordination": 6.6, "bond_A": 2.158, "bader_charge_e": 2.69, "mean_born_charge_e": 5.32, "shift_against_O_pm_per_MV_per_cm": 0.89, "shift_against_O_pm_per_percent_of_strain": -1.47}, "O": {"coordination": 3.4, "bond_A": 2.151, "bader_charge_e": -1.36, "mean_born_charge_e": -2.64}}, "mean_stress_in_the_plane_GPa": 8.5, "anions'_mean_polar_shift_A": 0.265, "effective_polar_frequency_per_cm": 287, "ions'_part_of_the_permittivity_33": {"linear": 20.9, "between fields of ±1 MV/cm": 20.9}, "with_the_ions_clamped": {"e33_C_per_m2": 0.6, "C33_GPa": 421}, "ions'_part_of_e33_C_per_m2": {"linear": -2.75, "between strains of ±0.5%": -2.76}}}, "tetragonal (P4₂/nmc)": {"not_found": "It distorted past our own limits for counting it as that phase. It ended 0.34 Å rms from the pure tetragonal phase, with 0 atoms over 0.7 Å from its sites, and 45% of the way to the polar phase."}, "monoclinic (P2₁/c)": {"orientation": "It has its long axis (when stress-free) in the film's plane and its twofold axis in the film's plane.", "mean_static_permittivity": {"r²SCAN+rVV10": 18.4, "r²SCAN": 18.8, "PBEsol": 19.3, "LDA": 18.3}, "static_permittivity_normal_to_the_film": {"r²SCAN+rVV10": 20.9, "r²SCAN": 21.4, "PBEsol": 22.1, "LDA": 21.0}, "static_permittivity's_principal_values": {"r²SCAN+rVV10": [15.4, 18.7, 21.0], "r²SCAN": [15.8, 19.1, 21.4], "PBEsol": [16.2, 19.5, 22.1], "LDA": [15.3, 18.5, 21.0]}, "mean_optical_permittivity": {"r²SCAN+rVV10": 4.71, "r²SCAN": 4.69, "PBEsol": 5.11, "LDA": 5.12}, "gap_eV": {"r²SCAN+rVV10": 4.3, "r²SCAN": 4.34, "PBEsol": 3.75, "LDA": 3.72, "HSE06": 5.4}, "lattice_constants_A": {"r²SCAN+rVV10": [5.355, 5.141, 5.135], "r²SCAN": [5.372, 5.152, 5.147], "PBEsol": [5.347, 5.135, 5.131], "LDA": [5.302, 5.097, 5.091]}, "what_explains_them_in_r²SCAN+rVV10": {"angles_deg": [90.0, 99.6, 90.0], "volume_per_cation_site_A3": 34.84, "density_g_per_cm3": 7.952, "by_element": {"Hf": {"coordination": 6.7, "bond_A": 2.126, "bader_charge_e": 2.72, "mean_born_charge_e": 5.18, "shift_against_O_pm_per_MV_per_cm": 0.59}, "Zr": {"coordination": 6.7, "bond_A": 2.138, "bader_charge_e": 2.69, "mean_born_charge_e": 5.26, "shift_against_O_pm_per_MV_per_cm": 0.62}, "O": {"coordination": 3.4, "bond_A": 2.134, "bader_charge_e": -1.35, "mean_born_charge_e": -2.61}}, "mean_stress_in_the_plane_GPa": -0.1, "effective_polar_frequency_per_cm": 349, "ions'_part_of_the_permittivity_33": {"linear": 16.1, "between fields of ±1 MV/cm": 16.1}}}}, "changes": {"from": "Hf0.5Zr0.5O2, as a (001) film at 0% biaxial strain", "the polar phase's static permittivity normal to the film": {"r²SCAN+rVV10": 1.9, "r²SCAN": 2.3, "PBEsol": 2.1, "LDA": 1.6, "methods_agree_on_the_sign": "yes"}, "the polar phase's e33, in C/m²": {"r²SCAN+rVV10": -0.63, "r²SCAN": -0.73, "PBEsol": -0.64, "LDA": -0.56, "methods_agree_on_the_sign": "yes"}, "the polar phase's d33 with its plane clamped, in pm/V": {"r²SCAN+rVV10": -2.16, "r²SCAN": -2.38, "PBEsol": -2.23, "LDA": -2.03, "methods_agree_on_the_sign": "yes"}}, "r²SCAN+rVV10_structure_of_the_polar_phase": {"cell_A": [[10.711, 0.0, 0.0], [0.0, 10.281, 0.0], [-0.009, 0.013, 10.011]], "fractional_positions": {"Hf": "0.9844 0.9923 0.9999; 0.9845 0.9917 0.5003; 0.0163 0.7584 0.2506; 0.9842 0.4921 0.4994; 0.0155 0.2577 0.7495; 0.7342 0.7571 0.4999; 0.7343 0.2578 0.5002; 0.5159 0.7570 0.7495; 0.5155 0.7572 0.2496; 0.4840 0.4924 0.9997; 0.4841 0.4926 0.4998; 0.5158 0.2584 0.7500; 0.2658 0.9917 0.2498; 0.2345 0.7583 0.0006; 0.2346 0.7578 0.4999; 0.2342 0.2573 0.9994", "Zr": "0.0154 0.7574 0.7497; 0.9859 0.4925 0.0007; 0.0157 0.2564 0.2499; 0.7652 0.9933 0.7497; 0.7656 0.9920 0.2510; 0.7347 0.7573 0.0004; 0.7651 0.4924 0.7497; 0.7650 0.4930 0.2507; 0.7351 0.2580 0.0005; 0.4846 0.9925 0.0001; 0.4850 0.9917 0.5007; 0.5146 0.2578 0.2504; 0.2649 0.9926 0.7507; 0.2655 0.4929 0.7499; 0.2652 0.4935 0.2498; 0.2345 0.2568 0.5002", "O": "0.8624 0.8601 0.8758; 0.8878 0.8583 0.6245; 0.8629 0.8569 0.3759; 0.8896 0.8583 0.1258; 0.9331 0.5921 0.8218; 0.8188 0.5921 0.5703; 0.9343 0.5922 0.3216; 0.8177 0.5916 0.0713; 0.8627 0.3581 0.8742; 0.8882 0.3575 0.6245; 0.8615 0.3586 0.3762; 0.8880 0.3584 0.1252; 0.9333 0.0929 0.8225; 0.8179 0.0919 0.5702; 0.9340 0.0904 0.3227; 0.8184 0.0912 0.0718; 0.6111 0.8907 0.8748; 0.6381 0.8894 0.6254; 0.6121 0.8896 0.3757; 0.6375 0.8903 0.1260; 0.6828 0.6587 0.8211; 0.5687 0.6564 0.5725; 0.6829 0.6590 0.3222; 0.5670 0.6568 0.0731; 0.6110 0.3918 0.8756; 0.6378 0.3904 0.6253; 0.6118 0.3913 0.3767; 0.6372 0.3921 0.1252; 0.6821 0.1590 0.8211; 0.5679 0.1580 0.5725; 0.6836 0.1582 0.3231; 0.5681 0.1575 0.0724; 0.3619 0.8572 0.8753; 0.3879 0.8561 0.6251; 0.3616 0.8575 0.3749; 0.3871 0.8576 0.1257; 0.4340 0.5919 0.8219; 0.3184 0.5919 0.5703; 0.4341 0.5923 0.3222; 0.3181 0.5926 0.0705; 0.3624 0.3579 0.8753; 0.3891 0.3584 0.6252; 0.3622 0.3595 0.3754; 0.3878 0.3586 0.1241; 0.4329 0.0926 0.8210; 0.3175 0.0908 0.5712; 0.4326 0.0906 0.3209; 0.3168 0.0921 0.0721; 0.1121 0.8915 0.8766; 0.1379 0.8908 0.6248; 0.1124 0.8919 0.3759; 0.1383 0.8918 0.1260; 0.1834 0.6581 0.8236; 0.0693 0.6565 0.5713; 0.1834 0.6598 0.3217; 0.0685 0.6586 0.0733; 0.1120 0.3901 0.8751; 0.1368 0.3910 0.6250; 0.1113 0.3917 0.3752; 0.1390 0.3903 0.1247; 0.1829 0.1590 0.8214; 0.0671 0.1563 0.5730; 0.1834 0.1570 0.3214; 0.0681 0.1574 0.0704"}}, "run_times": ["one phase's search with PET-MAD, and its r²SCAN+rVV10 relaxations in our DFT code, 3 runs (96 atoms): 60 to 85 s each on 4 vCPUs (AMD EPYC).", "one phase's r²SCAN+rVV10 relaxations in our DFT code as a clamped film, with starts and steps from PET-MAD, 3 runs (96 atoms): 87 to 196 s each on 4 vCPUs (AMD EPYC).", "r²SCAN+rVV10 relaxations and responses to fields and strains, for 2 phases, in our DFT code (96 atoms): 2,683 s on 8 vCPUs (AMD EPYC).", "the phases relaxed again in r²SCAN, in our DFT code, with steps from PET-MAD (96 atoms): 173 s on 4 vCPUs (AMD EPYC).", "r²SCAN relaxations and responses to fields and strains, for 2 phases, in our DFT code (96 atoms): 1,761 s on 8 vCPUs (AMD EPYC).", "the phases relaxed again in PBEsol, in our DFT code, with steps from PET-MAD (96 atoms): 151 s on 4 vCPUs (AMD EPYC).", "PBEsol relaxations and responses to fields and strains, for 2 phases, in our DFT code (96 atoms): 1,512 s on 8 vCPUs (AMD EPYC).", "the phases relaxed again in LDA, in our DFT code, with steps from PET-MAD (96 atoms): 147 s on 4 vCPUs (AMD EPYC).", "LDA relaxations and responses to fields and strains, for 2 phases, in our DFT code (96 atoms): 2,019 s on 8 vCPUs (AMD EPYC).", "HSE06 single points in our DFT code, with a search for lower electronic states (96 atoms): 30 s on one H200."]}